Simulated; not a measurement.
{"formula": "Na2TlSnBr6", "space_group": "R3", "property": "refractive index and optical absorption", "method": {"name": "r²SCAN+rVV10 by independent particles, moved to HSE06's gap, without excitons, local fields, phonons or spin–orbit coupling", "program": "dft", "known_error": "We have no test on magnets, and in our tests on 54 other crystals with direct gaps over 1.2 eV, it missed the refractive index measured below the gap by 3% on average."}, "notes": ["The onsets share the error of HSE06's gap. We have no test on such magnets, and in our tests on 44 magnetic insulators of 3d metals HSE06 missed the measured gap by 0.7 eV on average.", "The remaining notes are on the crystal's structure and ground state.", "r²SCAN+rVV10 can choose the wrong magnetic order, or give one to a crystal that really has none."], "caution": "Some of these results are doubtful; see the notes after them.", "structure": {"cell": {"a": 7.395, "c": 20.386}, "sites": [["Na", "3a", 0, 0, 0], ["Na", "3a", 0, 0, 0.4834], ["Tl", "3a", 0, 0, 0.1892], ["Sn", "3a", 0, 0, 0.6732], ["Br", "9b", 0.011, 0.6595, 0.4139], ["Br", "9b", 0.0451, 0.3132, 0.5876]], "relaxed_in": "r²SCAN+rVV10", "starting_structure": "a calculated one from the Alexandria database"}, "values": {"refractive_index_at_long_wavelengths": 2.35, "electronic_permittivity": 5.51, "refractive_index_at_589_nm": 1.84, "refractive_index_at_589_nm_by_polarisation": {"across c": 1.84, "along c": 1.83}, "birefringence_at_long_wavelengths": 0.112, "birefringence_at_589_nm": 0.022, "abbe_number": null, "onset_of_direct_absorption_at_1_per_μm_eV": 0.77, "onset_above_band_gap_eV": 0.15, "onset_of_direct_absorption_at_10_per_μm_eV": 0.77, "direct_absorption_at_589_nm_per_μm": 1.7, "efficiency_of_an_ideal_solar_cell_0.5_μm_thick_by_direct_absorption_percent": 7.0}, "ground_state": {"method": "r²SCAN+rVV10", "program": "dft", "energy_above_hull_meV_per_atom": 88, "magnetic_order": "antiferromagnetic"}, "notes_on_the_results": {"notes": ["Every transition is moved up by 0.42 eV, which makes the least direct gap 0.77 eV, as in HSE06. The band gap in HSE06 is 0.62 eV, and without phonons nothing is absorbed between the two.", "The transition across r²SCAN+rVV10's least direct gap is weak: its Kane energy 2|p|²/m is 0.22 eV, as a mean over polarisations (0.30 across c and 0.06 along c). The first transition at that point whose mean Kane energy is 1 eV or more lies 3.01 eV higher. But absorption is strong just above that gap, so the transition across the least direct gap doesn't describe the edge.", "Up to 8 eV, the mean ε₂, smoothed by 0.1 eV, has 5 peaks, of which the lowest in energy and the most prominent are 1.8 at 1.9 eV, 2.5 at 4.0 eV, 3.3 at 4.8 eV and 5.7 at 6.3 eV.", "Light of 589 nm lies above the direct gap, so the index there is the real part of a complex one, which we haven't tested and which can change fast with the wavelength. The mean index rises by 0.1055 from 656 to 486 nm, for an Abbe number of 8.0, which doesn't count, since the crystal absorbs at or near those wavelengths.", "Sunlight (AM1.5G) offers 61.5 mA/cm² above the band gap of 0.62 eV, of which a film 500 nm thick on a mirror, with no reflection at its front, absorbs 23.4 by direct transitions. With only the radiative loss of a perfect absorber with that gap, a film's efficiency would be 7.0%. That is as uncertain as the absorption near the edge.", "The shift exceeds the gap that it corrects, so the strength of the absorption near the edge is uncertain. Where that absorption is strong, the index is uncertain too, even at long wavelengths. In a magnet one shift for all transitions is crude, and those within an ion's own shell, which colour many such crystals, are missing. Its magnetic order, with its orbitals, has less symmetry than the given structure, and so adds to any difference between polarisations. Domains, or warmth, would average that part out. If p, d or f levels of Tl form a band edge, spin–orbit coupling mixes them, which can brighten a weak or forbidden transition, though not one that parity forbids.", "The order of its spins splits polarisations that the given structure makes alike, so the spread of the onsets is unsure, and the birefringence may owe something to that order.", "The remaining notes are on the crystal's structure and ground state.", "In r²SCAN+rVV10, a gap as narrow as this crystal's is often half the real one, or less."]}, "run_times": {"this_property": ["HSE06 single point with band energies, 2 runs (20 atoms, 18 k-points, spin-polarised): 2.5 min (bands at 7 k-points) and 3.1 min (bands at 9 k-points) on 32 vCPUs (Intel Xeon).", "r²SCAN+rVV10 single point with independent-particle optics (20 atoms, 200 k-points, 198 bands, k·p interpolation between the k-points, spin-polarised): 8.7 min on 16 vCPUs (Intel Xeon).", "r²SCAN+rVV10 single point with independent-particle optics (20 atoms, 200 k-points, 1 k-point for the optics, 27 empty bands, spin-polarised): 4.2 min on 16 vCPUs (Intel Xeon).", "Together these used 6.4 vCPU-hours."]}}